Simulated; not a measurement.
{"material": "amorphous SiO₂/largely crystalline HfO₂ with an oxide layer of 75% Sr and 25% Sc", "family": "dipole layers between amorphous silica and largely crystalline hafnia", "design": {"dopant": "Sc", "codopant": "Sr", "share": 75}, "added_cations_1e14_per_cm2": {"Sc": 1.81, "Sr": 5.44}, "method": "Learned potentials made this structure. NEP89 quenched the two films, and PET-MAD relaxed them, and then, with every mass set to 25 u, melted the middle of the stack at 5000 K, held it at 3200 K for 4.5 ps, cooled it to 1400 K in 9 ps and then to 100 K, and relaxed it. r²SCAN at 500 eV (PAW, Γ point, dipole correction) then relaxed it for up to 12 steps, towards 0.12 eV/Å. Atoms tagged 0 stayed where the potentials put them, and those tagged 2 moved as one body. The undoped stacks' and crystalline oxides' values were calculated beforehand in the DFT code, with the same PAW files. A threshold shift is the vacuum step of a blank, which is the same stack with a layer of HfO₂, less this stack's.", "check_against_measurements": "This method missed its check: for six elements, differences between mean shifts were 0.32 V off, where 0.25 was allowed and predicting no change gives 0.44. That supports a large change's direction, and not its size. The other quantities are unchecked. Measured with Sc alone, in other stacks: −0.05 V for a whole film of its oxide, with fixed charge taken out (Adachi et al., ECS Transactions 11(4), 157, 2007). Measured with Sr alone, in other stacks: the most negative of five caps of unknown dose (Kirsch et al., Applied Physics Letters, 2008), whose shifts were 0.25 to 0.6 V in size (Sivasubramani et al., VLSI Symposium 2007).", "limits": "There is no silicon channel, gate metal or fixed charge, and the layer was put at the interface by hand. The potentials have no explicit long-range electrostatics. PET-MAD's energies favour large dipoles more than r²SCAN's do, so it probably exaggerates differences between layers. The slab's free faces can set its gap. The melt's height is fixed by an assumed volume for each oxide, which the added thickness mostly repeats.", "note": "This is one small glass. Its step scatters from glass to glass by 0.6 to 1.2 V, depending on the layer, so only the mean of many is a prediction. A state's shares are as the DFT code divides it among the atoms, and another division would give other shares.", "zero_of_the_shifts": "The blank only adds HfO₂ to HfO₂, which should shift nothing, yet its vacuum step lies 0.26 ± 0.05 V from that of the stack with no layer, for an unknown cause. So the zero of these shifts is unsure by about that much, and those from the blank were mostly more negative than the measured ones.", "threshold_shift_of_all_cells_V": {"mean": -0.955, "standard_error": 0.077, "cells": 127, "mean_from_the_stack_with_no_layer": -0.691}, "r2SCAN": {"vacuum_step_hafnia_less_silica_eV": -1.015, "slab_gap_eV": 3.937, "highest_filled_state_shares": {"Si": 0.04, "O": 0.93, "Hf": 0.0, "Sc": 0.0, "Sr": 0.03}, "lowest_empty_state_shares": {"Si": 0.0, "O": 0.39, "Hf": 0.61, "Sc": 0.0, "Sr": 0.0}, "threshold_shift_V": -0.769, "largest_force_left_eV_per_angstrom": 0.114, "dopants": {"Sc": {"effective_coordination_number": 4.84, "oxygen_bond_angstrom": 2.063, "share_of_its_oxygens_on_Si": 0.4, "share_of_its_oxygens_on_Hf": 0.6}, "Sr": {"effective_coordination_number": 5.28, "oxygen_bond_angstrom": 2.515, "share_of_its_oxygens_on_Si": 0.64, "share_of_its_oxygens_on_Hf": 0.46}}, "Si_O_Si_bridges": 39, "oxygens_on_one_Si": 18, "O_O_bonds": 0}, "structure_from_the_learned_potentials": {"cell_angstrom": [10.5, 10.5, 29.0], "elements": "Si Si Si O O Si O Si O O O O O Si O Si O Si O O O Si O O Si O O O O O Si Si Si O Si Si O Si O O O O Si O Si O O O O O Si Si O O O Si Si O O O Si O O Si O O O O O O O O O O Hf O Hf Hf Hf O O Hf O O O O O O Hf Hf O Hf Hf O O Hf Hf O O Hf Hf Hf O O O Hf O Hf O Hf Hf O O O O O Hf O O Hf O O O O O O O O O O Hf O O O O O Hf O O Hf O O O Hf O O O O Sc O O Sr Sr O Sr Sr O Sc Sr O Sr", "tags": "01111111100001010101110111110010001100111110011111000000000100001001011121112222112112211221212212122121211122121112112211112121121122212122222111111111111111111", "positions_angstrom": [[6.223, 4.49, 6.744], [5.93, 4.257, 9.848], [8.517, 3.78, 11.088], [4.16, 2.677, 12.736], [5.623, 6.727, 14.136], [1.773, 5.481, 10.974], [1.057, 4.825, 9.647], [0.958, 0.629, 14.828], [1.286, 8.031, 13.954], [4.187, 0.811, 6.093], [7.568, 8.087, 6.195], [6.368, 3.982, 8.272], [7.666, 4.291, 5.996], [2.188, 9.063, 13.142], [9.73, 7.758, 7.676], [5.418, 2.232, 13.603], [4.166, 2.169, 8.288], [7.0, 10.162, 12.309], [9.373, 4.705, 7.93], [8.96, 3.343, 12.563], [6.318, 1.109, 12.798], [1.787, 2.062, 17.072], [4.89, 8.663, 6.548], [2.007, 0.091, 13.714], [6.243, 8.178, 14.788], [5.974, 5.752, 10.317], [0.557, 5.511, 12.112], [6.541, 9.504, 10.843], [3.679, 10.112, 8.387], [10.27, 10.38, 7.404], [6.913, 9.449, 9.226], [9.988, 9.17, 8.418], [6.169, 7.696, 7.004], [6.127, 0.39, 8.569], [9.642, 6.288, 11.848], [3.677, 2.536, 11.154], [9.416, 6.224, 5.647], [9.2, 7.764, 6.141], [8.769, 5.378, 10.836], [2.089, 2.572, 11.271], [7.632, 7.477, 15.326], [10.105, 7.656, 11.019], [1.066, 8.247, 10.499], [8.571, 9.499, 9.095], [10.389, 3.931, 8.943], [3.686, 8.577, 13.166], [9.594, 3.054, 10.067], [7.034, 3.342, 10.695], [2.113, 7.027, 10.423], [8.524, 0.157, 12.313], [9.216, 4.729, 6.3], [3.746, 9.859, 6.767], [6.428, 7.874, 8.628], [5.076, 3.48, 6.138], [2.205, 9.547, 6.226], [0.645, 10.102, 6.071], [0.906, 2.618, 6.401], [0.977, 9.071, 9.038], [0.717, 1.18, 5.599], [4.497, 3.602, 10.27], [3.995, 2.358, 6.667], [5.842, 6.102, 6.706], [2.51, 2.918, 6.275], [4.596, 0.791, 9.05], [4.246, 1.049, 10.602], [0.59, 2.769, 8.021], [10.373, 3.712, 5.724], [1.577, 9.342, 11.571], [10.183, 8.895, 5.375], [5.317, 8.842, 15.916], [3.023, 5.151, 11.877], [8.836, 6.346, 13.255], [9.993, 4.767, 21.802], [0.603, 10.094, 16.013], [7.294, 5.565, 14.397], [6.406, 6.199, 18.007], [1.244, 0.632, 22.095], [6.493, 8.54, 23.192], [2.989, 3.294, 23.195], [6.493, 10.014, 21.803], [3.14, 6.152, 17.866], [10.008, 2.567, 19.519], [6.492, 2.042, 21.61], [1.261, 3.388, 19.981], [4.722, 6.164, 19.973], [4.741, 1.997, 23.567], [1.242, 2.002, 23.568], [4.772, 0.836, 19.871], [6.516, 2.226, 19.483], [9.992, 3.296, 23.195], [2.994, 10.017, 21.809], [10.163, 7.481, 19.489], [6.489, 3.292, 23.194], [6.074, 1.231, 17.661], [1.242, 7.25, 23.568], [9.996, 8.544, 23.196], [4.871, 10.03, 18.137], [2.993, 2.044, 21.609], [6.676, 9.138, 18.405], [4.742, 0.63, 22.094], [4.74, 5.878, 22.088], [6.345, 7.505, 19.511], [6.496, 7.29, 21.605], [6.66, 3.65, 18.023], [8.238, 1.997, 23.566], [1.248, 10.029, 18.311], [4.581, 3.418, 19.443], [2.879, 2.33, 19.593], [8.243, 7.247, 23.561], [1.242, 5.883, 22.092], [4.791, 4.933, 18.081], [1.238, 4.444, 23.621], [2.868, 1.024, 17.805], [1.221, 6.161, 19.806], [2.96, 8.937, 17.793], [4.741, 4.438, 23.616], [8.294, 5.011, 18.185], [1.37, 8.649, 19.803], [9.998, 2.046, 21.611], [2.993, 8.542, 23.194], [2.374, 3.441, 17.639], [4.921, 4.374, 16.212], [8.261, 6.524, 19.855], [8.267, 1.109, 19.709], [8.241, 4.44, 23.617], [9.881, 6.426, 17.783], [9.995, 10.017, 21.808], [4.625, 8.671, 19.667], [8.278, 3.694, 19.819], [6.492, 4.764, 21.802], [2.992, 7.456, 19.446], [9.946, 9.092, 18.283], [4.744, 7.245, 23.561], [2.991, 7.294, 21.608], [10.003, 7.296, 21.608], [1.744, 1.973, 15.473], [8.241, 5.879, 22.09], [1.327, 0.776, 19.974], [2.989, 4.766, 21.806], [8.242, 0.628, 22.095], [4.744, 9.687, 23.619], [8.241, 9.689, 23.62], [1.245, 9.692, 23.625], [6.349, 2.833, 16.15], [7.873, 4.707, 16.026], [6.498, 3.485, 13.946], [9.967, 3.897, 17.943], [1.322, 5.582, 15.757], [1.138, 5.153, 17.643], [0.374, 1.525, 17.762], [5.013, 1.746, 15.07], [10.125, 7.447, 15.479], [1.914, 3.988, 13.804], [7.927, 1.711, 15.568], [4.656, 7.069, 11.608], [8.338, 0.058, 17.303], [10.333, 1.365, 13.939], [8.398, 1.796, 13.681], [0.298, 1.086, 11.446], [6.621, 9.078, 13.45], [3.274, 7.315, 15.513]]}, "structure_after_r2SCAN": {"cell_angstrom": [10.5, 10.5, 29.0], "elements": "Si Si Si O O Si O Si O O O O O Si O Si O Si O O O Si O O Si O O O O O Si Si Si O Si Si O Si O O O O Si O Si O O O O O Si Si O O O Si Si O O O Si O O Si O O O O O O O O O O Hf O Hf Hf Hf O O Hf O O O O O O Hf Hf O Hf Hf O O Hf Hf O O Hf Hf Hf O O O Hf O Hf O Hf Hf O O O O O Hf O O Hf O O O O O O O O O O Hf O O O O O Hf O O Hf O O O Hf O O O O Sc O O Sr Sr O Sr Sr O Sc Sr O Sr", "tags": "01111111100001010101110111110010001100111110011111000000000100001001011121112222112112211221212212122121211122121112112211112121121122212122222111111111111111111", "positions_angstrom": [[6.223, 4.49, 6.744], [6.066, 4.241, 9.87], [8.652, 3.67, 11.054], [4.456, 2.788, 12.711], [5.739, 7.01, 14.285], [1.812, 5.513, 10.935], [1.072, 4.779, 9.666], [1.43, 0.618, 14.7], [1.391, 8.202, 13.893], [4.187, 0.811, 6.093], [7.568, 8.087, 6.195], [6.368, 3.982, 8.272], [7.666, 4.291, 5.996], [2.349, 9.089, 12.987], [9.73, 7.758, 7.676], [5.747, 2.324, 13.534], [4.166, 2.169, 8.288], [7.19, 10.209, 12.205], [9.373, 4.705, 7.93], [9.323, 3.166, 12.414], [6.548, 1.152, 12.719], [2.381, 2.142, 16.815], [4.89, 8.663, 6.548], [2.44, 0.134, 13.529], [6.552, 8.367, 14.785], [6.19, 5.721, 10.341], [0.649, 5.594, 12.127], [6.583, 9.513, 10.819], [3.679, 10.112, 8.387], [10.27, 10.38, 7.404], [6.929, 9.464, 9.206], [9.988, 9.17, 8.418], [6.169, 7.696, 7.004], [6.127, 0.39, 8.569], [9.663, 6.244, 11.802], [3.837, 2.572, 11.185], [9.416, 6.224, 5.647], [9.2, 7.764, 6.141], [8.953, 5.245, 10.744], [2.266, 2.645, 11.388], [7.899, 7.628, 15.313], [10.108, 7.632, 10.978], [1.056, 8.235, 10.47], [8.571, 9.499, 9.095], [10.389, 3.931, 8.943], [3.802, 8.488, 12.946], [9.606, 2.928, 9.945], [7.137, 3.286, 10.721], [2.108, 7.033, 10.31], [8.72, 0.164, 12.088], [9.216, 4.729, 6.3], [3.746, 9.859, 6.767], [6.428, 7.874, 8.628], [5.076, 3.48, 6.138], [2.205, 9.547, 6.226], [0.645, 10.102, 6.071], [0.906, 2.618, 6.401], [0.977, 9.071, 9.038], [0.717, 1.18, 5.599], [4.618, 3.608, 10.243], [3.995, 2.358, 6.667], [5.842, 6.102, 6.706], [2.51, 2.918, 6.275], [4.596, 0.791, 9.05], [4.3, 1.058, 10.61], [0.59, 2.769, 8.021], [10.373, 3.712, 5.724], [1.626, 9.351, 11.486], [10.183, 8.895, 5.375], [5.735, 9.204, 15.91], [3.141, 5.232, 11.734], [8.778, 6.275, 13.136], [10.644, 4.908, 21.576], [1.346, 10.152, 15.985], [7.275, 5.641, 14.61], [7.073, 6.337, 17.812], [1.895, 0.772, 21.869], [7.144, 8.681, 22.966], [3.64, 3.434, 22.968], [7.144, 10.155, 21.577], [3.783, 6.253, 17.639], [10.663, 2.673, 19.297], [7.143, 2.182, 21.383], [1.932, 3.535, 19.659], [5.383, 6.279, 19.729], [5.392, 2.138, 23.341], [1.894, 2.143, 23.341], [5.392, 1.004, 19.683], [7.161, 2.328, 19.284], [10.644, 3.436, 22.968], [3.645, 10.158, 21.583], [10.794, 7.604, 19.292], [7.141, 3.433, 22.968], [6.661, 1.314, 17.485], [1.894, 7.391, 23.342], [10.647, 8.685, 22.97], [5.479, 10.084, 17.859], [3.644, 2.185, 21.383], [7.321, 9.253, 18.188], [5.394, 0.771, 21.868], [5.391, 6.019, 21.862], [7.009, 7.649, 19.301], [7.147, 7.431, 21.379], [7.266, 3.758, 17.808], [8.89, 2.138, 23.34], [1.852, 10.138, 18.127], [5.196, 3.575, 19.179], [3.545, 2.432, 19.348], [8.895, 7.388, 23.335], [1.893, 6.024, 21.866], [5.452, 5.122, 17.892], [1.89, 4.585, 23.395], [3.474, 1.118, 17.555], [1.876, 6.279, 19.583], [3.545, 9.02, 17.624], [5.392, 4.579, 23.389], [8.938, 5.12, 17.992], [2.01, 8.76, 19.623], [10.65, 2.187, 21.385], [3.644, 8.683, 22.968], [3.029, 3.527, 17.29], [5.83, 4.728, 15.894], [8.903, 6.631, 19.666], [8.892, 1.21, 19.495], [8.892, 4.58, 23.391], [10.514, 6.545, 17.598], [10.646, 10.157, 21.582], [5.269, 8.782, 19.434], [8.907, 3.784, 19.6], [7.143, 4.905, 21.576], [3.619, 7.585, 19.23], [10.517, 9.272, 18.245], [5.395, 7.386, 23.335], [3.642, 7.434, 21.381], [10.654, 7.437, 21.382], [2.157, 2.046, 15.22], [8.892, 6.02, 21.864], [1.964, 0.928, 19.763], [3.641, 4.907, 21.58], [8.894, 0.769, 21.868], [5.396, 9.828, 23.393], [8.892, 9.829, 23.394], [1.896, 9.833, 23.398], [6.857, 2.812, 16.032], [8.592, 4.972, 15.881], [6.909, 3.489, 13.831], [10.602, 4.006, 17.73], [1.876, 5.648, 15.607], [1.776, 5.223, 17.529], [0.983, 1.646, 17.566], [5.359, 1.888, 15.03], [10.336, 6.98, 15.143], [2.313, 4.104, 13.737], [8.428, 1.812, 15.475], [4.725, 7.147, 11.283], [8.973, 0.09, 17.098], [10.604, 1.061, 13.91], [8.75, 1.701, 13.563], [0.491, 1.14, 11.318], [6.894, 9.211, 13.425], [3.495, 7.618, 15.399]]}, "run_times": ["melt and quench of 2 cells with the learned potential PET-MAD, 64 runs (161 atoms): 1,983 to 5,101 s each on 4 vCPUs (AMD EPYC, Intel Xeon).", "r²SCAN relaxation, 127 runs (161 atoms): 94 to 748 s each on 16 vCPUs (AMD EPYC, Intel Xeon).", "HSE06 single point, 4 runs (161 atoms): 388 to 964 s each on 16 vCPUs (AMD EPYC, Intel Xeon)."]}